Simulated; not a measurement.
{"formula": "PdPt4Cu", "space_group": "P4/mmm", "property": "magnetocrystalline anisotropy and orbital moments", "method": {"name": "r²SCAN with spin–orbit coupling, in the projected form, by second variation, summed by tetrahedra", "program": "dft", "known_error": "On 20 ferromagnetic metals in our tests, given their measured structures and orders, it had the measured easy direction for 16 and the anisotropy constant within a factor of two for 10, but another order can reverse its sign. r²SCAN has no unique form for spins that can tilt. On 60 random magnets with small cells, in the DFT code but with smearing, older PAW data and coarser k-meshes, the spin–orbit part in its multicollinear form, which we trust less, differed from the projected form's by a median of 21%, and had the other sign for 6. In the projected form, second variation came within 10% of self-consistent runs for 56 of the 58 of those that had both."}, "notes": ["The anisotropy is for 0 K, and includes the dipolar energy. We haven't tested the orbital moments against measurements.", "An element's sites are numbered as they come in the structure."], "caution": "Some of these results are doubtful; see the notes after them.", "values": {"anisotropy_constant_MJ_per_m3": -0.82, "anisotropy_energy_meV_per_magnetic_atom": -0.15, "easy_plane_at_right_angles_to": "c", "direction_is_clear_of_the_k_point_error": true, "spin_magnetisation_T": 0.12, "orbital_moments_μB": {"spins along c": {"Pd": 0.009, "Pt1": 0.021, "Pt2": 0.047}, "spins along a": {"Pd": -0.015, "Pt1": 0.024, "Pt2": 0.073}}}, "structure": {"cell": {"a": 2.756, "c": 11.544}, "sites": [["Pd", "1a", 0, 0, 0], ["Pt", "2g", 0, 0, 0.3456], ["Pt", "2h", 0.5, 0.5, 0.1712], ["Cu", "1d", 0.5, 0.5, 0.5]], "relaxed_in": "r²SCAN", "starting_structure": "a calculated one from the Alexandria database"}, "ground_state": {"method": "r²SCAN", "program": "dft", "energy_above_hull_meV_per_atom": 47, "magnetic_order": "ferromagnetic", "kind_of_order_is_decided_in_this_method": false}, "notes_on_the_results": {"notes": ["Spin–orbit coupling is added to the collinear state by second variation. In r²SCAN the spin moments within atomic spheres are Pd 0.27, Pt1 0.11, Pt2 0.22, Cu 0.03 μB. The magnetic atoms are taken to be those of Pd and Pt2.", "The spins lie in the plane at right angles to c. Along c they cost 0.149 meV per magnetic atom more, so K = −0.82 MJ/m³, to within about 0.36 from the k-points and how they are summed.", "In meV per magnetic atom, the energy along a less that along c is made of −0.017 from spin–orbit coupling in second variation with smearing, −0.131 from removing the smearing and +0.000 from the dipolar fields between the atoms (without a sample's shape). Half the change in each element's spin–orbit energy is Pd +0.049, Pt −0.155, Cu +0.001. That splits what two elements cause together equally between them, and would add up to the first part if second order were exact. Here the shares add up to −0.105, which is far from it, so they are at best a rough guide to which element causes the anisotropy.", "Orbital moments are means over a site's atoms, projected on orthogonalised (Löwdin) atomic orbitals, in second variation, and positive where parallel to the atom's spin.", "The anisotropy field 2|K|/M would be 16.7 T, but no field, magnetic hardness or energy product is given as a value where μ₀M is under 0.2 T.", "The elements' parts add up to far more than the first part, as second order isn't enough, so second variation may be far off a self-consistent result.", "The dipolar part is summed over the spin density of the run without spin–orbit coupling. It leaves out each atom's field on itself, taking an atom to be all the points that lie nearest to it.", "In its projected form, r²SCAN sees the spin density only along the direction that is being tested, so a tilt of the spins away from that direction has no exchange field.", "By the DFT code's own check, second variation's spin–orbit part may be off even in sign, through terms of higher order in the coupling or too coarse a k-mesh.", "The finest k-mesh has 17,496 points. The directions' energies are summed on it by tetrahedra, which have no smearing but converge more slowly with the k-mesh. The density, the spin and orbital moments and the elements' shares have a Gaussian smearing of 0.1 eV. The PAW data and the cutoff, of 627 eV, are the defaults of the DFT code.", "The remaining notes are on the crystal's structure and ground state.", "The magnetic order is undecided, since the lowest states are too close to rank with confidence. DFT often gives a metal weak moments that the real one lacks, so this one's may not be real.", "Spin–orbit coupling takes the ground state's largest spin moment from 0.34 to 0.09 μB."]}, "run_times": {"this_property": ["r²SCAN single point (6 atoms, 648 k-points, spin-polarised): 25 s on 4 vCPUs (Intel Xeon).", "NumPy and SciPy, dipolar sum over the spin density: 3 s on 4 vCPUs (Intel Xeon).", "r²SCAN single point with force-theorem magnetic anisotropy, continued from the converged state, 2 runs (6 atoms, 648 k-points, spin-polarised): 4.2 min (5,184-point k-mesh for the non-self-consistent bands) and 9.2 min (17,496-point k-mesh for the non-self-consistent bands) on 4 vCPUs (Intel Xeon).", "Together these used 56 vCPU-minutes."]}}